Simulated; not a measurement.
{"formula": "SrCaPdAl", "space_group": "R3m", "property": "plasma frequency and Fermi velocity", "method": {"name": "r²SCAN+rVV10", "program": "The DFT code and BoltzTraP2 26.3.1", "known_error": "In our tests on 28 metals, its plasma frequencies missed the measured ones by 13% in the median and were mostly too high, most of all in the magnets Fe and FeSn, at 1.7 and 2.6 times the measured."}, "notes": ["BoltzTraP2 interpolated the bands from 169 irreducible k-points. The sums over the Fermi surface are at 300 K, without spin–orbit coupling. The plasma frequency is Drude's, unscreened. All electrons are taken to have one mean free path λ, which isn't calculated. Correlations that make electrons heavier are left out."], "values": {"plasma_frequency_eV": 4.19, "rms_fermi_velocity_1e5_m_per_s": 5.47, "resistivity_times_mean_free_path_1e-16_ohm_m2": 16.6, "lowest_plasma_frequency_eV": 3.7, "highest_plasma_frequency_eV": 4.42, "resistivity_times_mean_free_path_along_best_axis_1e-16_ohm_m2": 15.5, "resistivity_times_mean_free_path_along_worst_axis_1e-16_ohm_m2": 19.5}, "structure": {"cell": {"a": 4.327, "c": 23.382}, "sites": [["Sr", "3a", 0, 0, 0], ["Ca", "3a", 0, 0, 0.1778], ["Pd", "3a", 0, 0, 0.4278], ["Al", "3a", 0, 0, 0.7614]], "relaxed_in": "r²SCAN+rVV10", "starting_structure": "a calculated one from the Alexandria database"}, "ground_state": {"method": "r²SCAN+rVV10", "program": "dft", "energy_above_hull_meV_per_atom": 88, "magnetic_order": "none"}, "notes_on_the_results": {"notes": ["The plasma frequency is 4.42 eV in the ab plane and 3.70 along c, with a root mean square of 4.19. On their own k-mesh, these sums have 0.71 states per eV and atom at the Fermi level.", "The resistivity times λ is 15.5 × 10⁻¹⁶ Ω m² in the ab plane and 19.5 along c, with a harmonic mean of 16.6."]}, "run_times": {"this_property": ["r²SCAN+rVV10 single point with band energies, 2 runs (4 atoms, 392 k-points): 14 s (bands at 66 k-points) and 19 s (bands at 169 k-points) on 4 vCPUs (AMD EPYC).", "r²SCAN+rVV10 single point with band energies (4 atoms, 392 k-points, bands at 320 k-points): 10 s on 16 vCPUs (AMD EPYC).", "BoltzTraP2, band interpolation and Boltzmann transport, 2 runs (4 atoms, 4 bands): 6 s (66 irreducible k-points) and 6 s (169 irreducible k-points) on 4 vCPUs (AMD EPYC).", "Together these used 5.7 vCPU-minutes."]}}